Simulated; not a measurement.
{"material": "Fd-3m ZrMo₂(110) on Pnma HfSi(110)", "family": "joints between two conductors", "design": {"substrate": "HfSi", "film": "ZrMo2", "fit": 1}, "method": "One abrupt interface between two stoichiometric slabs in vacuum, at 0 K, with the film strained to the substrate. Indices are on the axes of each space group's standard setting. Each crystal was relaxed beforehand in r²SCAN+rVV10 in VASP. The learned potential PET-MAD ranked its faces and endings, and with D3 chose the arrangement, and but for magnetic metals and some other magnets set the film's thinning and inner displacements and each slab's far face, which DFT holds as they are. r²SCAN+rVV10 in our DFT code (PAW, 480 eV, dipole correction) relaxed up to 6 Å on each side of the interface, and the same atoms of each slab alone, for up to three pairs of endings. The values are those of the pair with the highest work of separation less the cost of its two cuts, which is the potential's less what the bare slabs gain in DFT.", "check_against_measurements": {"summary": "The works were compared with published values for 30 pairs. The 6 pairs of solid elements, whose values rest on estimated surface energies, were 0.27 J/m² off (root mean square), but the 24 of a metal on a carbide, nitride or boride, mostly measured as liquid drops and then raised by 28% (the median by which the solid metals' calculated surface energies exceed their liquids' measured surface tensions), were 1.3 J/m² too high on average, and their differences hardly beat predicting none (1.15 against 1.26 J/m²). The work functions of 41 faces, nearly all of elements, were 0.31 eV off, and 0.11 eV too low on average. Works between other compounds, and the distance, are unchecked. About a fifth of the library was added after this comparison: most of its magnets, ordered alloys and semimetals, every crystal of over 24 atoms, and those with Pr, Nd or a noble gas.", "properties": {"work of separation": {"bar": "missed, with an error in a change of 1.18 J/m², against a bar of 0.45 and 1.44 for predicting no change", "least_change_taken_as_resolved": "1.45 J/m²"}, "contact potential": {"bar": "missed, with an error in a change of 0.41 eV, against a bar of 0.30 and 0.82 for predicting no change", "least_change_taken_as_resolved": "0.45 eV"}}}, "warnings": ["Nothing tests whether the two crystals would react, or whether this interface could be grown. Other faces, endings or oxygen contents can give very different values."], "caution": "Some of these results are doubtful; see the notes after them.", "substrate": {"formula": "HfSi", "space_group": "Pnma", "lattice_lengths_A": [6.853, 3.761, 5.218], "face": "(110)", "cells_in_the_ending": 1, "outer_planes_before_relaxing": "Si, Hf at 0.4 Å, Hf at 0.9 Å, Si₂ at 1.5 Å", "bare_work_function_eV": 4.09}, "film": {"formula": "ZrMo2", "space_group": "Fd-3m", "lattice_lengths_A": [7.587, 7.587, 7.587], "face": "(110)", "cells_in_the_ending": 1, "outer_planes_before_relaxing": "Mo₂, Zr₂Mo₂ at 1.3 Å, Mo₂ at 2.7 Å", "note": "The lattice lengths are the unstrained crystal's, and the bare levels the strained film's.", "bare_work_function_eV": 3.94}, "fit": "1 cell of ZrMo₂(110) on 1 of HfSi(110), with [1-10] along [001], in 40.8 Å² and 58 atoms; the film is strained by +3.0% and −2.7% in the plane and +0.0% along its normal", "values": {"work_of_separation_J_per_m2": 4.82, "shortest_distance_across_A": 2.48, "contact_potential_eV": -0.15}, "standard_errors": {}, "definitions": {"work_of_separation_J_per_m2": "The energy to part the interface into two relaxed slabs, with the film still strained.", "shortest_distance_across_A": "The shortest distance between an atom of the substrate and one of the film.", "contact_potential_eV": "The film's work function less the substrate's, on the bare faces that join."}, "search": ["the learned potential PET-MAD, with D3's dispersion, relaxed 64 placings of 6 pairs of endings, and has a work of separation of 5.00 J/m² for this one", "HfSi ends, before relaxing and in one cell of its face, in Si, Hf at 0.4 Å, Hf at 0.9 Å, Si₂ at 1.5 Å", "ZrMo₂ ends, before relaxing and in one cell of its face, in Mo₂, Zr₂Mo₂ at 1.3 Å, Mo₂ at 2.7 Å"], "other_endings": ["in the same DFT with HfSi ending in Hf, Si₂ at 0.6 Å, Hf at 1.2 Å, Hf at 1.6 Å and ZrMo₂ ending in Mo, Zr₂Mo₂ at 1.3 Å, Mo₂ at 2.7 Å, which ranks 0.27 J/m² behind: contact potential +0.32 eV and work of separation 4.46 J/m² (its joined cell's furthest atom, of Mo, moved 0.60 Å)", "in the same DFT with HfSi ending in Hf, Si₂ at 0.6 Å, Hf at 1.2 Å, Hf at 1.6 Å, which ranks 0.53 J/m² behind: contact potential +0.16 eV and work of separation 4.25 J/m² (its joined cell's furthest atom, of Mo, moved 0.51 Å)"], "bonding": "shortest distance across 2.48 Å (Mo–Si, the film's atom first); contacts within 1.17 times their covalent radii and 0.7 Å of both atoms' shortest: Mo–Si 17.2 per nm² at 2.48–2.98 Å, Mo–Hf 19.6 per nm² at 2.85–3.04 Å, Zr–Si 4.9 per nm² at 2.95–3.01 Å, Zr–Hf 7.4 per nm² at 3.18–3.32 Å", "structure": {"cell_A": [[5.218, 0.0, 0.0], [0.0, 7.817, 0.0], [0.0, 0.0, 38.4]], "symbols": "Si Hf Hf Si Si Hf Hf Si Si Hf Hf Si Si Hf Hf Si Si Hf Hf Si Si Hf Hf Si Si Hf Hf Si Zr Zr Mo Mo Mo Mo Zr Zr Mo Mo Mo Mo Zr Zr Mo Mo Mo Mo Zr Zr Mo Mo Mo Mo Zr Zr Mo Mo Mo Mo", "substrate_atoms": 28, "positions_from_the_learned_potential_A": [[0.66, 5.69, 7.34], [3.25, 4.98, 7.98], [1.99, 0.05, 8.47], [4.56, 7.2, 8.6], [1.95, 2.69, 8.89], [4.59, 1.88, 9.55], [0.63, 4.86, 9.97], [3.32, 4.04, 10.42], [0.68, 7.44, 10.71], [3.25, 6.63, 11.11], [1.96, 1.83, 11.59], [4.5, 1.01, 12.07], [1.89, 4.42, 12.33], [4.56, 3.6, 12.76], [0.64, 6.62, 13.25], [3.33, 5.78, 13.71], [0.72, 1.39, 13.94], [3.25, 0.58, 14.39], [1.95, 3.56, 14.93], [4.55, 2.77, 15.3], [1.88, 6.15, 15.56], [4.58, 5.3, 16.14], [0.62, 0.53, 16.48], [3.21, 7.62, 16.96], [0.77, 2.86, 17.9], [3.32, 2.41, 17.58], [2.01, 5.38, 18.1], [4.82, 6.83, 18.55], [4.66, 1.33, 31.06], [2.06, 3.41, 31.06], [3.38, 6.29, 31.01], [0.75, 6.29, 31.02], [2.05, 0.41, 29.95], [4.67, 4.33, 29.95], [2.05, 5.3, 28.52], [4.66, 7.26, 28.52], [0.75, 2.37, 28.56], [3.36, 2.37, 28.56], [4.66, 4.31, 27.19], [2.05, 0.42, 27.2], [4.66, 1.39, 25.88], [2.05, 3.35, 25.88], [3.35, 6.28, 25.88], [0.74, 6.28, 25.88], [2.05, 0.41, 24.54], [4.66, 4.32, 24.53], [2.05, 5.28, 23.25], [4.66, 7.29, 23.23], [0.75, 2.35, 23.17], [3.36, 2.36, 23.18], [4.65, 4.3, 21.91], [2.06, 0.44, 21.85], [4.65, 1.37, 20.4], [2.04, 3.35, 20.51], [3.34, 6.32, 20.66], [0.77, 6.29, 20.7], [1.87, 0.43, 19.12], [4.6, 4.38, 19.24]], "relaxed_positions_A": [[0.66, 5.69, 7.34], [3.25, 4.98, 7.98], [1.99, 0.05, 8.47], [4.56, 7.2, 8.6], [1.95, 2.69, 8.89], [4.59, 1.88, 9.55], [0.63, 4.86, 9.97], [3.32, 4.04, 10.42], [0.68, 7.44, 10.71], [3.25, 6.63, 11.11], [1.96, 1.83, 11.59], [4.5, 1.01, 12.07], [1.89, 4.42, 12.33], [4.56, 3.6, 12.76], [0.66, 6.64, 13.26], [3.35, 5.81, 13.71], [0.73, 1.42, 13.97], [3.27, 0.61, 14.39], [1.97, 3.59, 14.94], [4.57, 2.82, 15.34], [1.88, 6.17, 15.59], [4.58, 5.37, 16.14], [0.63, 0.56, 16.5], [3.21, 7.66, 16.97], [0.82, 2.87, 17.96], [3.37, 2.44, 17.64], [2.03, 5.41, 18.13], [4.81, 6.91, 18.58], [4.71, 1.36, 31.14], [2.11, 3.44, 31.13], [3.43, 6.32, 31.08], [0.8, 6.32, 31.09], [2.1, 0.43, 30.03], [4.72, 4.35, 30.02], [2.1, 5.33, 28.6], [4.71, 7.28, 28.6], [0.8, 2.39, 28.64], [3.41, 2.39, 28.63], [4.71, 4.34, 27.27], [2.1, 0.45, 27.27], [4.71, 1.42, 25.95], [2.1, 3.37, 25.95], [3.4, 6.3, 25.95], [0.79, 6.3, 25.95], [2.1, 0.44, 24.61], [4.71, 4.35, 24.61], [2.1, 5.31, 23.3], [4.71, 7.3, 23.28], [0.8, 2.39, 23.25], [3.41, 2.39, 23.24], [4.7, 4.33, 21.96], [2.11, 0.47, 21.95], [4.69, 1.41, 20.49], [2.1, 3.36, 20.57], [3.37, 6.33, 20.7], [0.8, 6.31, 20.72], [1.97, 0.4, 19.18], [4.63, 4.42, 19.28]], "largest_force_eV_per_A": 0.033}, "notes_on_the_results": {"warnings": ["The joined cell has rearranged, moving an atom of Si in HfSi by 2.3 Å, and another search could end elsewhere."]}, "run_times": ["structure search with the learned potential PET-MAD and D3 (58 atoms): 181 s on 16 vCPUs (AMD EPYC).", "r²SCAN+rVV10 relaxation of a slab in our DFT code, 7 runs (28 to 58 atoms): 39 to 147 s each on 16 vCPUs (AMD EPYC, Intel Xeon).", "r²SCAN+rVV10 single point of a slab in our DFT code, 7 runs (28 to 58 atoms): 24 to 104 s each on 16 vCPUs (AMD EPYC, Intel Xeon)."]}